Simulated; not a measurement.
{"formula": "LaY2Rh3", "space_group": "P-3m1", "property": "relaxed structure and formation energy", "method": {"name": "r²SCAN", "program": "dft", "known_error": "On alloys and other crystals with few anions or none in our tests, it missed measured formation enthalpies by 0.05 eV per atom and volumes by 1.5% on average. Its competing phases and elements may have used any of our builds. Put on one zero, their energies agreed within 0.13 meV per atom in nine of ten, but about one magnetic run in fifty ended in another state."}, "notes": ["A learned potential took the relaxation's first steps, and DFT finished it. No distortion of lower symmetry was looked for, except any that an order of spins or orbitals brings, so the crystal may be unstable against one.", "The hull is built from a list of measured and predicted phases of these elements, in the same method. Most of those were relaxed by a learned potential and then loosely by DFT, which in a few left the potential's cell as it was.", "In our tests the cohesive energies of 22 transition metals missed by 0.4 eV per atom on average, and a compound carries its elements' errors in proportion.", "The states at the Fermi level are averaged over about 0.1 eV.", "A label such as Rh1 counts that element's sites, in the structure's order.", "The formation energy is relative to double hcp La, hcp Y (ferromagnetic in r²SCAN, unlike the real metal; the moments lower that metal by about 40 meV per Y atom) and fcc Rh.", "Our list of phases has no other structure of this formula, so none was compared."], "caution": "Some of these results are doubtful; see the notes after them.", "values": {"formation_energy_eV_per_atom": -0.776, "energy_above_hull_meV_per_atom": 77, "cohesive_energy_eV_per_atom": 5.53, "band_gap_eV": 0.0, "states_at_fermi_level_per_eV_per_atom": 0.53, "unenhanced_sommerfeld_coefficient_mJ_per_K2_per_mol_of_atoms": 1.26, "density_g_per_cm3": 8.25, "volume_Å3_per_atom": 20.97, "magnetic_order": "none", "list_of_orders": [{"order": "parallel spins", "energy_meV_per_magnetic_atom": -1.0}, {"order": "no moments", "energy_meV_per_magnetic_atom": 0}], "dimensions_of_bonding": 3, "is_polar": false, "nearest_neighbours_Å": {"Y–Rh": 2.92, "La–Rh": 3.01}, "neighbours": {"La": "8 Rh (2 at 3.01 and 6 at 3.03 Å) and 6 Y at 3.49 Å", "Y": "8 Rh (1 at 2.92, 6 at 3.00 and 1 at 3.10 Å), 3 Y at 3.44 Å and 3 La at 3.49 Å", "Rh1": "6 Y at 3.00 Å, 2 La at 3.01 Å and 6 Rh at 3.44 Å", "Rh2": "5 Y (1 at 2.92, 3 at 3.00 and 1 at 3.10 Å), 3 La at 3.03 Å and 6 Rh (3 at 3.44 and 3 at 3.54 Å)"}, "lowest_mixture_of_other_formulas": [{"formula": "YRh", "space_group": "Pm-3m", "share_of_atoms": 0.667, "formation_energy_eV_per_atom": -0.874, "structure_is_from": "the Materials Project"}, {"formula": "LaRh", "space_group": "P6_3/mmc", "share_of_atoms": 0.333, "formation_energy_eV_per_atom": -0.812, "structure_is_from": "Alexandria"}], "energy_above_that_mixture_meV_per_atom": 77}, "structure": {"cell": {"a": 4.91, "c": 6.027}, "sites": [["La", "1a", 0, 0, 0], ["Y", "2d", "1/3", "2/3", 0.3386], ["Rh", "1b", 0, 0, 0.5], ["Rh", "2d", "1/3", "2/3", 0.8235]], "relaxed_in": "r²SCAN", "before_relaxation": {"source": "a calculated one from the Alexandria database", "space_group": "P-3m1", "cell": {"a": 4.938, "c": 6.046}, "sites": [["La", "1a", 0, 0, 0], ["Y", "2d", "1/3", "2/3", 0.3383], ["Rh", "1b", 0, 0, 0.5], ["Rh", "2d", "1/3", "2/3", 0.8247]]}}, "notes_on_the_results": {"notes": ["This is the lowest state found from eight collinear starts. The list's distances and energies, per Rh, are from rougher runs with fewer k-points, on the structure relaxed from parallel spins. With the two compared states relaxed and with the full k-points, the lowest of them loses its moments."]}, "run_times": {"relaxation_and_ground_state": ["The learned potential PET-MAD, first guess at the structure, which DFT may not use (6 atoms): 13 s on 4 vCPUs (AMD EPYC).", "r²SCAN single point, 14 runs: from 6 s (6 atoms, 288 k-points, light settings) to 33 s (6 atoms, 800 k-points, spin-polarised) on 4 vCPUs (AMD EPYC), summing to 3.4 min.", "r²SCAN single point (12 atoms, 144 k-points, spin-polarised, light settings): 41 s on 16 vCPUs (AMD EPYC).", "r²SCAN relaxation (6 atoms, 384 k-points, 5 steps): 13 s on 4 vCPUs (AMD EPYC).", "r²SCAN single point with band energies (6 atoms, 448 k-points, bands at 195 k-points): 13 s on 4 vCPUs (AMD EPYC).", "Together these used 27 vCPU-minutes."]}}